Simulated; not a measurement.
{"material": "amorphous Ga₀.₉Nb₀.₁O₁.₆ on GaN", "family": "amorphous insulators on GaN and silicon carbide", "design": {"channel": "GaN", "host": "Ga", "guest": "Nb", "share": 0.1, "nitrogen": 0}, "what": "one cell of amorphous Ga₀.₉Nb₀.₁O₁.₆", "formula": "Ga41Nb5O74", "method": "Quenched from the melt with the learned potential PET-MAD, which also gave the vibrations, and relaxed with its cell in r²SCAN (our DFT code). The gap with vibrations is from one snapshot, so its difference from the gap at rest is noisy. A gap is at Γ. It passes over one filled level for every 20 anions, and up to as many empty ones that are spread over fewer than ten atoms. The optical permittivity is from r²SCAN in VASP.", "check_against_measurements": {"summary": "Barriers for holes were compared with 18 photoemission values from three groups, mostly of simple oxides on GaN. A change of insulator within one group's values was 0.63 eV off, against 1.03 eV for predicting no change, but among the metal oxides alone it was hardly better than predicting no change. Barriers for electrons failed the same check (1.6 eV off, no better than no change), and oxynitrides, the interface's own dipole and the other properties are unchecked.", "properties": {"barrier for holes": {"bar": "missed, with an error in a change of 0.63 eV, where 0.5 was allowed and predicting no change gives 1.03", "least_change_taken_as_resolved": "0.65 eV"}}, "failed": {"barrier for electrons": "an error in a change of 1.63 eV, against a bar of 0.50 and 1.60 for predicting no change"}}, "known_limit": "Against 12 measured cases on GaN and SiC, ten of this method's conduction edges were within about 0.8 eV, as often high as low. MgO's was about 3 eV too low, and that of an oxide of Al and Ti 1.5 eV too high. So a change in the barrier for electrons between insulators was no better than predicting none.", "caveats": ["By our own rule, a cell is partly crystallised if its cations' strongest Bragg peak is over half a perfect crystal's. Glassy ones have 0.15 to 0.4 of it, and some lie between.", "The hybrid's gaps of these glasses can miss those of real films by about 2 eV either way. Silica's is 9.9 eV against a measured 8.9 (Afanas'ev and Stesmans, 2000), and MgO's barriers on GaN are 2.3 eV for holes and 0.1 for electrons, against a measured 1.2 and 2.8 (Supardan and colleagues, 2019)."], "quench_ps": 13.8, "partly_crystallised": false, "density_g_cm3": 4.644, "optical_permittivity_zz": 3.298, "gap_ev": {"r2scan": 3.113, "hse06": 4.245, "dielectric_dependent_pbe0": 5.518, "dielectric_dependent_pbe0_with_vibrations": 5.263}, "cations": {"Ga": {"anions_around": 4.512, "median_bond_angstrom": 1.883}, "Nb": {"anions_around": 5.0, "median_bond_angstrom": 1.881}}, "largest_force_left_ev_angstrom": 0.034, "structure_from_learned_potential": {"lattice_angstrom": [[11.762, 0.0, 0.0], [0.0, 11.762, 0.0], [0.0, 0.0, 11.762]], "sites_fractional": [["O", 0.4919, 0.9072, 0.4268], ["O", 0.7579, 0.0498, 0.7626], ["O", 0.895, 0.8965, 0.7296], ["O", 0.4606, 0.8016, 0.6886], ["O", 0.7152, 0.7667, 0.0809], ["O", 0.755, 0.3184, 0.4236], ["O", 0.6319, 0.2277, 0.8857], ["Ga", 0.5008, 0.2468, 0.529], ["O", 0.5437, 0.178, 0.1054], ["O", 0.4296, 0.8717, 0.1792], ["O", 0.3878, 0.1334, 0.5413], ["O", 0.9873, 0.033, 0.2938], ["O", 0.9746, 0.2244, 0.4463], ["O", 0.988, 0.1174, 0.7996], ["Ga", 0.9928, 0.5232, 0.2151], ["O", 0.0509, 0.7502, 0.8738], ["Ga", 0.0037, 0.7874, 0.7348], ["Ga", 0.1702, 0.9718, 0.6218], ["O", 0.8825, 0.6388, 0.2161], ["Nb", 0.552, 0.8793, 0.2814], ["O", 0.1912, 0.3887, 0.4762], ["Ga", 0.9213, 0.7284, 0.4846], ["Ga", 0.6112, 0.3925, 0.3749], ["Ga", 0.9813, 0.0511, 0.944], ["Ga", 0.4581, 0.5424, 0.9211], ["Nb", 0.5076, 0.1344, 0.9559], ["Ga", 0.646, 0.7027, 0.9606], ["O", 0.2221, 0.7741, 0.0729], ["O", 0.8711, 0.9455, 0.9651], ["Ga", 0.0852, 0.1102, 0.1968], ["Ga", 0.2214, 0.7083, 0.2197], ["Ga", 0.9021, 0.0468, 0.68], ["O", 0.2325, 0.3597, 0.0458], ["O", 0.6569, 0.4156, 0.7467], ["Nb", 0.9205, 0.4758, 0.9392], ["Nb", 0.1008, 0.2944, 0.3871], ["Ga", 0.2484, 0.4034, 0.6305], ["O", 0.2761, 0.4249, 0.8052], ["O", 0.1873, 0.1612, 0.3978], ["O", 0.1201, 0.9706, 0.9466], ["Ga", 0.1717, 0.7685, 0.487], ["O", 0.6248, 0.0154, 0.2618], ["Ga", 0.7809, 0.9153, 0.8431], ["O", 0.5211, 0.6702, 0.4806], ["O", 0.0633, 0.6473, 0.4764], ["Ga", 0.4504, 0.8094, 0.5341], ["O", 0.3352, 0.6591, 0.3128], ["O", 0.3874, 0.0773, 0.2837], ["O", 0.1225, 0.8231, 0.6337], ["Ga", 0.8095, 0.4144, 0.6949], ["Ga", 0.767, 0.211, 0.5306], ["O", 0.315, 0.7218, 0.5379], ["Ga", 0.9605, 0.0578, 0.4466], ["Ga", 0.0936, 0.2345, 0.8004], ["O", 0.4076, 0.3167, 0.65], ["O", 0.3591, 0.5196, 0.5807], ["O", 0.8939, 0.4513, 0.5649], ["O", 0.0264, 0.3339, 0.9009], ["Ga", 0.0237, 0.878, 0.2777], ["O", 0.4768, 0.4734, 0.3332], ["O", 0.6127, 0.5487, 0.9601], ["Ga", 0.088, 0.8278, 0.9999], ["Ga", 0.69, 0.186, 0.7481], ["O", 0.2714, 0.6762, 0.8079], ["O", 0.4698, 0.3824, 0.9371], ["O", 0.7176, 0.484, 0.3027], ["O", 0.2047, 0.189, 0.9049], ["Ga", 0.6372, 0.3942, 0.909], ["Ga", 0.5016, 0.8576, 0.836], ["O", 0.9382, 0.863, 0.4125], ["O", 0.5644, 0.4042, 0.528], ["O", 0.0981, 0.5453, 0.9478], ["O", 0.8273, 0.0681, 0.5309], ["O", 0.788, 0.3928, 0.9529], ["Ga", 0.3242, 0.744, 0.9512], ["O", 0.1343, 0.5159, 0.673], ["O", 0.5549, 0.9989, 0.9002], ["Ga", 0.3263, 0.1759, 0.6869], ["O", 0.818, 0.2581, 0.6795], ["Ga", 0.3163, 0.3151, 0.9114], ["O", 0.6232, 0.1812, 0.6036], ["O", 0.9827, 0.4351, 0.3419], ["Ga", 0.8642, 0.7353, 0.0878], ["O", 0.6451, 0.7543, 0.2948], ["O", 0.924, 0.6876, 0.6417], ["O", 0.012, 0.1518, 0.0617], ["Nb", 0.4088, 0.5767, 0.4265], ["O", 0.3593, 0.0708, 0.0246], ["Ga", 0.309, 0.0666, 0.4217], ["O", 0.4858, 0.7305, 0.9366], ["O", 0.4054, 0.1846, 0.836], ["Ga", 0.1779, 0.5499, 0.8188], ["O", 0.1855, 0.2581, 0.6737], ["Ga", 0.3296, 0.9942, 0.1582], ["O", 0.5418, 0.2461, 0.3695], ["O", 0.3369, 0.5877, 0.012], ["O", 0.8171, 0.6235, 0.4369], ["O", 0.1796, 0.989, 0.1885], ["O", 0.1504, 0.7976, 0.3259], ["O", 0.2502, 0.9385, 0.4897], ["O", 0.0366, 0.042, 0.584], ["Ga", 0.5126, 0.4425, 0.6703], ["Ga", 0.3686, 0.6599, 0.6869], ["Ga", 0.0795, 0.2985, 0.0513], ["Ga", 0.2596, 0.0293, 0.8964], ["O", 0.8751, 0.6216, 0.9809], ["Ga", 0.5301, 0.1431, 0.2557], ["O", 0.6661, 0.8091, 0.8406], ["O", 0.9833, 0.4242, 0.0945], ["Ga", 0.7444, 0.6375, 0.2991], ["O", 0.1433, 0.5732, 0.1885], ["O", 0.913, 0.4939, 0.7784], ["O", 0.108, 0.2652, 0.2197], ["Ga", 0.2062, 0.5126, 0.0566], ["Ga", 0.0052, 0.5563, 0.6028], ["O", 0.3457, 0.8891, 0.887], ["O", 0.2579, 0.0386, 0.7307], ["Ga", 0.8431, 0.4528, 0.4143], ["O", 0.4746, 0.5641, 0.7611], ["O", 0.9918, 0.8221, 0.1289]]}, "structure_after_r2scan": {"lattice_angstrom": [[11.491, -0.064, 0.066], [-0.064, 12.278, -0.153], [0.066, -0.153, 11.426]], "sites_fractional": [["O", 0.5084, 0.8795, 0.4238], ["O", 0.7527, 0.0467, 0.7501], ["O", 0.8988, 0.8994, 0.7388], ["O", 0.4486, 0.808, 0.6781], ["O", 0.7325, 0.7778, 0.0475], ["O", 0.7615, 0.3136, 0.4094], ["O", 0.6303, 0.2313, 0.8804], ["Ga", 0.5076, 0.2525, 0.5272], ["O", 0.5535, 0.1683, 0.1039], ["O", 0.4491, 0.8774, 0.1698], ["O", 0.3876, 0.145, 0.541], ["O", 0.9876, 0.0212, 0.3045], ["O", 0.9834, 0.2428, 0.4595], ["O", 0.9824, 0.1182, 0.8024], ["Ga", 0.9821, 0.5286, 0.2131], ["O", 0.0431, 0.7552, 0.8905], ["Ga", 0.0024, 0.7894, 0.7465], ["Ga", 0.1802, 0.9621, 0.6333], ["O", 0.8744, 0.6353, 0.2446], ["Nb", 0.5728, 0.8786, 0.2763], ["O", 0.2116, 0.3754, 0.4657], ["Ga", 0.9067, 0.709, 0.495], ["Ga", 0.6052, 0.3848, 0.3591], ["Ga", 0.9701, 0.0607, 0.9532], ["Ga", 0.46, 0.5529, 0.9179], ["Nb", 0.5112, 0.1352, 0.9503], ["Ga", 0.6436, 0.7107, 0.9415], ["O", 0.2178, 0.7789, 0.076], ["O", 0.8444, 0.9776, 0.9756], ["Ga", 0.0953, 0.101, 0.2122], ["Ga", 0.2128, 0.7134, 0.221], ["Ga", 0.9044, 0.0388, 0.6766], ["O", 0.2366, 0.3693, 0.0492], ["O", 0.6516, 0.4205, 0.7451], ["Nb", 0.9248, 0.4649, 0.9487], ["Nb", 0.0933, 0.3168, 0.3773], ["Ga", 0.2554, 0.3992, 0.6274], ["O", 0.2832, 0.426, 0.8021], ["O", 0.1612, 0.1374, 0.3917], ["O", 0.1064, 0.9735, 0.9465], ["Ga", 0.1574, 0.7409, 0.4932], ["O", 0.6398, 0.0153, 0.2697], ["Ga", 0.7711, 0.9257, 0.8468], ["O", 0.5531, 0.6364, 0.4177], ["O", 0.0504, 0.6299, 0.4836], ["Ga", 0.4015, 0.8515, 0.5335], ["O", 0.3381, 0.6528, 0.2883], ["O", 0.3942, 0.0709, 0.287], ["O", 0.1272, 0.8199, 0.6363], ["Ga", 0.8061, 0.4104, 0.6996], ["Ga", 0.7822, 0.2158, 0.5228], ["O", 0.3167, 0.7187, 0.5196], ["Ga", 0.0019, 0.0871, 0.4525], ["Ga", 0.0891, 0.2303, 0.8015], ["O", 0.4093, 0.3262, 0.645], ["O", 0.3705, 0.5265, 0.5669], ["O", 0.891, 0.4466, 0.567], ["O", 0.0217, 0.3275, 0.9054], ["Ga", 0.0021, 0.8693, 0.2993], ["O", 0.4588, 0.4505, 0.3183], ["O", 0.6177, 0.5623, 0.9524], ["Ga", 0.0805, 0.8405, 0.0155], ["Ga", 0.6951, 0.1817, 0.7428], ["O", 0.2671, 0.6763, 0.7947], ["O", 0.4717, 0.399, 0.9425], ["O", 0.7111, 0.4819, 0.298], ["O", 0.1977, 0.1954, 0.9177], ["Ga", 0.6324, 0.401, 0.9085], ["Ga", 0.4917, 0.8623, 0.8307], ["O", 0.9162, 0.8371, 0.4274], ["O", 0.5768, 0.4008, 0.5201], ["O", 0.0979, 0.5383, 0.9403], ["O", 0.8517, 0.0824, 0.5258], ["O", 0.7826, 0.3918, 0.9541], ["Ga", 0.3137, 0.7448, 0.9446], ["O", 0.1395, 0.5086, 0.6643], ["O", 0.5466, 0.0055, 0.8808], ["Ga", 0.3264, 0.1819, 0.6908], ["O", 0.8212, 0.2622, 0.6818], ["Ga", 0.3214, 0.3244, 0.9137], ["O", 0.6304, 0.1827, 0.5932], ["O", 0.984, 0.4361, 0.3425], ["Ga", 0.8557, 0.7185, 0.1115], ["O", 0.6774, 0.7644, 0.2724], ["O", 0.9224, 0.6846, 0.6592], ["O", 0.0148, 0.1507, 0.0781], ["Nb", 0.4131, 0.5714, 0.4005], ["O", 0.361, 0.0719, 0.0222], ["Ga", 0.3033, 0.0801, 0.4216], ["O", 0.4792, 0.7357, 0.9281], ["O", 0.4039, 0.202, 0.8395], ["Ga", 0.1874, 0.5468, 0.8132], ["O", 0.1861, 0.2585, 0.6752], ["Ga", 0.3409, 0.9877, 0.1551], ["O", 0.5399, 0.2441, 0.3623], ["O", 0.3289, 0.5938, 0.003], ["O", 0.7947, 0.607, 0.4628], ["O", 0.1871, 0.9842, 0.1808], ["O", 0.1439, 0.7969, 0.34], ["O", 0.2824, 0.9485, 0.5043], ["O", 0.052, 0.0331, 0.5911], ["Ga", 0.5127, 0.4529, 0.6581], ["Ga", 0.3751, 0.663, 0.6727], ["Ga", 0.0906, 0.2874, 0.0521], ["Ga", 0.2514, 0.0308, 0.9053], ["O", 0.8881, 0.5977, 0.0162], ["Ga", 0.5419, 0.1324, 0.2571], ["O", 0.657, 0.8205, 0.8264], ["O", 0.993, 0.4159, 0.1021], ["Ga", 0.7054, 0.6316, 0.3342], ["O", 0.1339, 0.5814, 0.1888], ["O", 0.917, 0.4921, 0.7807], ["O", 0.1258, 0.2597, 0.2241], ["Ga", 0.202, 0.5146, 0.0581], ["Ga", 0.9934, 0.55, 0.6282], ["O", 0.3335, 0.8885, 0.8891], ["O", 0.2633, 0.0451, 0.7395], ["Ga", 0.8327, 0.4521, 0.4162], ["O", 0.4785, 0.573, 0.7533], ["O", 0.9799, 0.8192, 0.1439]]}, "run_times": ["r²SCAN and HSE06 on the channel's crystal in our DFT code (4 atoms): 11 s on 16 vCPUs (Intel Xeon).", "melt, quench and vibrations of the glass with PET-MAD, 6 runs (120 atoms): 2,551 to 3,313 s each on 4 vCPUs (AMD EPYC).", "r²SCAN relaxation of the glass in our DFT code, 6 runs (120 atoms): 232 to 789 s each on 16 vCPUs (AMD EPYC, Intel Xeon).", "levels of the glass in our DFT code, once with HSE06 and twice with dielectric-dependent PBE0, 6 runs (120 atoms): 422 to 808 s each on 16 vCPUs (AMD EPYC, Intel Xeon).", "melt and quench of the insulator on the channel with PET-MAD, 10 runs (302 atoms): 739 to 1,854 s each on 16 vCPUs (AMD EPYC, Intel Xeon).", "r²SCAN relaxation of the stack in our DFT code, 10 runs (392 atoms): 300 to 1,055 s each on 16 vCPUs (AMD EPYC, Intel Xeon)."]}